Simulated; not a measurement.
{"formula": "La3Ru2Sn2", "space_group": "Immm", "property": "relaxed structure and formation energy", "method": {"name": "r²SCAN", "program": "dft", "known_error": "On alloys and other crystals with few anions or none in our tests, it missed measured formation enthalpies by 0.05 eV per atom and volumes by 1.5% on average. Its competing phases and elements may have used any of our builds. Put on one zero, their energies agreed within 0.13 meV per atom in nine of ten, but about one magnetic run in fifty ended in another state."}, "notes": ["A learned potential took the relaxation's first steps, and DFT finished it. No distortion of lower symmetry was looked for, except any that an order of spins or orbitals brings, so the crystal may be unstable against one.", "The values with spin–orbit coupling rest on a further run, with no atom moved. All the others leave it out.", "The hull is built from a list of measured and predicted phases of these elements, in the same method. Most of those were relaxed by a learned potential and then loosely by DFT, which in a few left the potential's cell as it was.", "In our tests the cohesive energies of 22 transition metals missed by 0.4 eV per atom on average, and a compound carries its elements' errors in proportion.", "The states at the Fermi level are averaged over about 0.1 eV.", "A label such as La1 counts that element's sites, in the structure's order.", "The formation energy is relative to double hcp La, hcp Ru and grey Sn.", "Our list of phases has no other structure of this formula, so none was compared.", "r²SCAN puts grey tin, the reference for Sn, about 0.1 eV per atom too far below white tin, the metal (against the real difference in Mehl et al., arXiv:2010.07168). So a metal's formation energy can be about 0.1 eV too high for each Sn atom, as our fit to measured intermetallics also finds, with a wide scatter. That changes its energy above the hull only where elemental Sn is a competing phase."], "structure": {"cell": {"a": 4.512, "b": 4.715, "c": 18.314}, "sites": [["La", "2a", 0, 0, 0], ["La", "4j", 0.5, 0, 0.3278], ["Ru", "4i", 0, 0, 0.437], ["Sn", "4j", 0.5, 0, 0.1378]], "relaxed_in": "r²SCAN", "before_relaxation": {"source": "a calculated one from the Alexandria database", "space_group": "Immm", "cell": {"a": 4.438, "b": 4.736, "c": 18.492}, "sites": [["La", "2a", 0, 0, 0], ["La", "4j", 0.5, 0, 0.3269], ["Ru", "4i", 0, 0, 0.4359], ["Sn", "4j", 0.5, 0, 0.1391]]}}, "values": {"formation_energy_eV_per_atom": -0.557, "energy_above_hull_meV_per_atom": 91, "cohesive_energy_eV_per_atom": 4.97, "band_gap_eV": 0.0, "states_at_fermi_level_per_eV_per_atom": 0.69, "unenhanced_sommerfeld_coefficient_mJ_per_K2_per_mol_of_atoms": 1.63, "density_g_per_cm3": 7.3, "volume_Å3_per_atom": 27.83, "magnetic_order": "none", "formation_energy_with_spin_orbit_eV_per_atom": -0.56, "band_gap_with_spin_orbit_eV": 0.0, "states_at_fermi_level_with_spin_orbit_per_eV_per_atom": 0.69, "dimensions_of_bonding": 3, "is_polar": false, "nearest_neighbours_Å": {"Ru–Ru": 2.31, "Ru–Sn": 2.73, "La–Ru": 3.01, "La–Sn": 3.32}, "neighbours": {"La1": "4 Sn at 3.39 Å, 8 Ru at 3.46 Å and 4 La at 3.94 Å", "La2": "2 Ru at 3.01 Å (97° apart), 5 Sn (4 at 3.32 and 1 at 3.48 Å) and 2 La at 3.94 Å", "Ru": "1 Ru at 2.31 Å, 2 Sn at 2.73 Å and 6 La (2 at 3.01 and 4 at 3.46 Å)", "Sn": "2 Ru at 2.73 Å (120° apart) and 7 La (4 at 3.32, 2 at 3.39 and 1 at 3.48 Å)"}, "lowest_mixture_of_other_formulas": [{"formula": "La4Sn3", "space_group": "I-43d", "share_of_atoms": 0.6, "formation_energy_eV_per_atom": -0.931, "structure_is_by_analogy": true}, {"formula": "Ru", "share_of_atoms": 0.257}, {"formula": "La3RuSn", "space_group": "Pnma", "share_of_atoms": 0.143, "formation_energy_eV_per_atom": -0.632, "structure_is_by_analogy": true}], "energy_above_that_mixture_meV_per_atom": 91}, "notes_on_the_results": {"notes": ["No lower state came from starting with parallel or opposed spins."]}, "run_times": {"relaxation_and_ground_state": ["The learned potential PET-MAD, first guess at the structure, which DFT may not use (7 atoms): 16 s on 4 vCPUs (AMD EPYC).", "r²SCAN single point, 10 runs (7 atoms): from 7 s (48 k-points, spin-polarised) to 23 s (160 k-points, spin-polarised, light settings) on 4 vCPUs (AMD EPYC), summing to 2.3 min.", "r²SCAN single point, 4 runs (14 atoms, spin-polarised, light settings): from 11 s (100 k-points) to 16 s (120 k-points) on 16 vCPUs (AMD EPYC), summing to 53 s.", "r²SCAN relaxation (7 atoms, 240 k-points, 7 steps): 11 s on 16 vCPUs (AMD EPYC).", "r²SCAN single point with band energies (7 atoms, 243 k-points, bands at 220 k-points): 9 s on 16 vCPUs (AMD EPYC).", "r²SCAN single point with density of states (7 atoms, 144 k-points, 1,152-point k-mesh for the density of states): 11 s on 16 vCPUs (AMD EPYC).", "r²SCAN+SOC single point with density of states (7 atoms, 144 k-points, 1,152-point k-mesh for the density of states): 31 s on 16 vCPUs (AMD EPYC).", "Together these used 41 vCPU-minutes."]}}